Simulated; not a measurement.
{"formula": "ZrTa3Ru4", "space_group": "Pmmm", "property": "relaxed structure and formation energy", "method": {"name": "r²SCAN", "program": "dft", "known_error": "On alloys and other crystals with few anions or none in our tests, it missed measured formation enthalpies by 0.05 eV per atom and volumes by 1.5% on average. Its competing phases and elements may have used any of our builds. Put on one zero, their energies agreed within 0.13 meV per atom in nine of ten, but about one magnetic run in fifty ended in another state."}, "notes": ["A learned potential took the relaxation's first steps, and DFT finished it. No distortion of lower symmetry was looked for, except any that an order of spins or orbitals brings, so the crystal may be unstable against one.", "The values with spin–orbit coupling rest on a further run, with no atom moved and the spins started along c. All the others leave it out.", "The hull is built from a list of measured and predicted phases of these elements, in the same method. Most of those were relaxed by a learned potential and then loosely by DFT, which in a few left the potential's cell as it was.", "In our tests the cohesive energies of 22 transition metals missed by 0.4 eV per atom on average, and a compound carries its elements' errors in proportion.", "The states at the Fermi level are averaged over about 0.1 eV.", "A label such as Ta1 counts that element's sites, in the structure's order.", "The formation energy is relative to ω-Zr (lower in r²SCAN than its usual form), bcc Ta and hcp Ru.", "Our list of phases has no other structure of this formula, so none was compared.", "The magnetic orders were compared without spin–orbit coupling, which is strong on Ru, and can change which is lowest."], "caution": "Some of these results are doubtful; see the notes after them.", "values": {"formation_energy_eV_per_atom": -0.426, "energy_above_hull_meV_per_atom": 76, "cohesive_energy_eV_per_atom": 7.27, "band_gap_eV": 0.0, "states_at_fermi_level_per_eV_per_atom": 0.76, "unenhanced_sommerfeld_coefficient_mJ_per_K2_per_mol_of_atoms": 1.78, "density_g_per_cm3": 13.35, "volume_Å3_per_atom": 16.14, "magnetic_order": "ferromagnetic", "kind_of_order_is_decided_in_this_method": false, "net_moment_μB_per_formula_unit": 1.37, "formation_energy_with_spin_orbit_eV_per_atom": -0.434, "band_gap_with_spin_orbit_eV": 0.0, "states_at_fermi_level_with_spin_orbit_per_eV_per_atom": 0.77, "dimensions_of_bonding": 3, "is_polar": false, "nearest_neighbours_Å": {"Ta–Ru": 2.65, "Zr–Ru": 2.75}, "neighbours": {"Zr": "8 Ru (4 at 2.75 and 4 at 2.88 Å), 2 Zr at 3.12 Å and 4 Ta at 3.21 Å", "Ta1": "8 Ru (4 at 2.65 and 4 at 2.75 Å) and 6 Ta (2 at 3.12 and 4 at 3.23 Å)", "Ta2": "8 Ru (2 at 2.75, 4 at 2.76 and 2 at 2.78 Å), 4 Ta (2 at 3.12 and 2 at 3.23 Å) and 2 Zr at 3.21 Å", "Ru1": "4 Ta at 2.75 Å, 4 Zr at 2.75 Å and 2 Ru at 3.12 Å", "Ru2": "8 Ta (4 at 2.75 and 4 at 2.78 Å) and 6 Ru at 3.12 Å", "Ru3": "6 Ta (2 at 2.65 and 4 at 2.76 Å), 2 Zr at 2.88 Å and 4 Ru at 3.12 Å"}, "lowest_mixture_of_other_formulas": [{"formula": "TaRu", "space_group": "P2/m", "share_of_atoms": 0.75, "formation_energy_eV_per_atom": -0.429, "structure_is_from": "our own calculations"}, {"formula": "ZrRu", "space_group": "Pm-3m", "share_of_atoms": 0.25, "formation_energy_eV_per_atom": -0.72, "structure_is_from": "the Materials Project"}], "energy_above_that_mixture_meV_per_atom": 76}, "structure": {"cell": {"a": 3.115, "b": 4.541, "c": 9.13}, "sites": [["Zr", "1a", 0, 0, 0], ["Ta", "1c", 0, 0, 0.5], ["Ta", "2r", 0, 0.5, 0.2485], ["Ru", "1f", 0.5, 0.5, 0], ["Ru", "1h", 0.5, 0.5, 0.5], ["Ru", "2s", 0.5, 0, 0.2657]], "relaxed_in": "r²SCAN", "before_relaxation": {"source": "a calculated one from the Alexandria database", "space_group": "Pmmm", "cell": {"a": 3.346, "b": 4.433, "c": 8.85}, "sites": [["Zr", "1a", 0, 0, 0], ["Ta", "1c", 0, 0, 0.5], ["Ta", "2r", 0, 0.5, 0.2554], ["Ru", "1f", 0.5, 0.5, 0], ["Ru", "1h", 0.5, 0.5, 0.5], ["Ru", "2s", 0.5, 0, 0.2574]]}}, "notes_on_the_results": {"notes": ["The magnetic order is undecided, since the lowest states are too close to rank with confidence. DFT often gives a metal weak moments that the real one lacks, so this one's may not be real."]}, "run_times": {"relaxation_and_ground_state": ["The learned potential PET-MAD, first guess at the structure, which DFT may not use (8 atoms): 12 s on 4 vCPUs (Intel Xeon).", "r²SCAN single point, 15 runs (8 atoms): from 7 s (252 k-points, light settings) to 45 s (240 k-points, spin-polarised, light settings) on 4 vCPUs (Intel Xeon), summing to 6.7 min.", "r²SCAN single point, 9 runs (spin-polarised): from 7 s (16 atoms, 120 k-points, light settings) to 85 s (16 atoms, 126 k-points, light settings) on 16 vCPUs, summing to 4.7 min.", "r²SCAN relaxation, 5 runs: from 5 s (8 atoms, 288 k-points, 6 steps) to 2.2 min (16 atoms, 336 k-points, spin-polarised, 5 steps) on 16 vCPUs, summing to 3.4 min.", "r²SCAN single point, 2 runs (8 atoms, 252 k-points, spin-polarised, light settings): 71 s to 3.4 min each on 4 vCPUs (Intel Xeon).", "r²SCAN single point, 10 runs (16 atoms, spin-polarised, light settings): from 28 s (144 k-points) to 1.9 min (135 k-points) on 16 vCPUs, summing to 9.5 min.", "r²SCAN single point with band energies (8 atoms, 672 k-points, bands at 294 k-points, spin-polarised): 15 s on 16 vCPUs (AMD EPYC).", "r²SCAN single point with density of states (8 atoms, 180 k-points, 1,440-point k-mesh for the density of states, spin-polarised): 13 s on 16 vCPUs (AMD EPYC).", "r²SCAN+SOC single point with density of states (8 atoms, 180 k-points, 1,440-point k-mesh for the density of states): 29 s on 16 vCPUs (AMD EPYC).", "Together these used 5.7 vCPU-hours."]}}